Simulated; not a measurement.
{"formula": "Li2CaMg10", "space_group": "Fmmm", "property": "optical response and colour of a metal", "method": {"name": "r²SCAN", "program": "dft", "known_error": "In our tests on 21 metals, its reflectance near 633 nm missed the measured one by 4 percentage points in the median, but by 19 to 28 in copper, TiN and AuAl₂, and in an earlier test by 38 in VN."}, "notes": ["The spectrum is that of independent particles, without local fields or spin–orbit coupling. The free electrons' damping isn't calculated, but taken as 0.1 eV. The transitions between bands are smeared by 0.1 eV, and their lifetimes, which would smooth peaks and dips, are left out.", "A reflectance is a flat surface's at normal incidence, and the colour is that of its mirror reflection in daylight. They and ε are means over polarisations. The film is free-standing and has that mean ε, and the sunlight is AM1.5G. The sphere is far smaller than the wavelength, and a value for a range is a mean over photon energy.", "The lowest plasmon is taken as the first energy at which ε₁ rises through zero with an ε₂ under 2, or under 5 if that zero is sharp. The strongest peak of energy loss can lie far higher. Over 8 eV ε₁ often grazes zero, so the plasmon can be many eV wide, and another zero could have counted. Its energy hasn't been tested against measurement."], "values": {"unscreened_plasma_energy_of_free_electrons_eV": 5.06, "least_unscreened_plasma_energy_over_polarisations_eV": 4.77, "polarisation_of_plasmon_and_onset": "none, as they are those of the mean ε", "lowest_plasmon_eV": 10.28, "interband_onset_eV": null, "reflectance_percent": {"450 nm": 82, "550 nm": 82, "633 nm": 82, "650 nm": 82}, "permittivity_at_633_nm": {"ε1": -21, "ε2": 12}, "interband_ε2": {"0.5 eV": 136, "0.75 eV": 62, "1 eV": 34, "1.25 eV": 28, "1.5 eV": 21, "2 eV": 12, "3 eV": 3.8, "5 eV": 1.0}, "plasmonic_quality_−ε1/ε2_at_633_nm": 1.7, "colour_CIELAB": {"L*": 93, "a*": 0, "b*": 0, "C*": 0}, "sunlight_absorbed_by_an_opaque_piece_percent": 17, "daylight_through_a_10_nm_film_percent": 29, "width_of_hyperbolic_range_eV": 0.0, "absorption_of_a_small_sphere_in_water_um2_per_um3": {"400 to 700 nm": 12, "700 to 1350 nm": 2.4}, "mean_interband_ε2_from_800_to_2500_nm": 48}, "structure": {"cell": {"a": 5.77, "b": 14.436, "c": 14.736}, "sites": [["Li", "8d", 0.25, 0, 0.25], ["Ca", "4a", 0, 0, 0], ["Mg", "8e", 0.25, 0.25, 0], ["Mg", "16m", 0, 0.1056, 0.3892], ["Mg", "16m", 0, 0.175, 0.1778]], "relaxed_in": "r²SCAN", "starting_structure": "a calculated one from the Alexandria database"}, "ground_state": {"method": "r²SCAN", "program": "dft", "energy_above_hull_meV_per_atom": 27, "magnetic_order": "none"}, "notes_on_the_results": {"notes": ["The free electrons' plasma energy is 5.06 eV (5.3 along a, 5.1 along b and 4.8 along c). With the transitions between bands, the lowest plasmon lies at 10.28 eV, where the mean ε₁ rises through zero and ε₂, with the free electrons' part, is 0.08.", "The mean ε₂ of the transitions between bands is already over 1 at 0.3 eV, the lowest energy that is looked at, so no onset is given. A clear window, in which it stays under 1 just above the plasmon, is looked for only where the plasmon lies under 5 eV.", "At 633 nm, depending on the polarisation, it reflects 84% along a, 78% along b and 83% along c, a contrast of 6 points.", "The absorption of a small sphere of it in water has no strong, clear peak between 0.5 and 5 eV, but rises to 500 μm² per μm³ by 5 eV. The sphere's plasmon needs ε₁ near −3.5 and a small ε₂."]}, "run_times": {"this_property": ["r²SCAN single point with independent-particle optics (13 atoms, 180 k-points, 90-point k-mesh for the optics, 153 bands, k·p interpolation between the k-points): 2.4 min on 4 vCPUs (Intel Xeon)."]}}